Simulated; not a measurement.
{"material": "amorphous SiO₂/largely crystalline HfO₂ with an oxide layer of 50% La and 50% Mo", "family": "dipole layers between amorphous silica and largely crystalline hafnia", "design": {"dopant": "La", "codopant": "Mo", "share": 50}, "added_cations_1e14_per_cm2": {"La": 3.63, "Mo": 3.63}, "method": "Learned potentials made this structure. NEP89 quenched the two films, and PET-MAD relaxed them, and then, with every mass set to 25 u, melted the middle of the stack at 5000 K, held it at 3200 K for 4.5 ps, cooled it to 1400 K in 9 ps and then to 100 K, and relaxed it. r²SCAN at 500 eV (PAW, Γ point, dipole correction) then relaxed it for up to 12 steps, towards 0.12 eV/Å. Atoms tagged 0 stayed where the potentials put them, and those tagged 2 moved as one body. The undoped stacks' and crystalline oxides' values were calculated beforehand in the DFT code, with the same PAW files. A threshold shift is the vacuum step of a blank, which is the same stack with a layer of HfO₂, less this stack's.", "check_against_measurements": "This method missed its check: for six elements, differences between mean shifts were 0.32 V off, where 0.25 was allowed and predicting no change gives 0.44. That supports a large change's direction, and not its size. The other quantities are unchecked. No measured shift was compared for Mo.", "limits": "There is no silicon channel, gate metal or fixed charge, and the layer was put at the interface by hand. The potentials have no explicit long-range electrostatics. PET-MAD's energies favour large dipoles more than r²SCAN's do, so it probably exaggerates differences between layers. The slab's free faces can set its gap. The melt's height is fixed by an assumed volume for each oxide, which the added thickness mostly repeats.", "note": "This is one small glass. Its step scatters from glass to glass by 0.6 to 1.2 V, depending on the layer, so only the mean of many is a prediction. A state's shares are as the DFT code divides it among the atoms, and another division would give other shares.", "zero_of_the_shifts": "The blank only adds HfO₂ to HfO₂, which should shift nothing, yet its vacuum step lies 0.26 ± 0.05 V from that of the stack with no layer, for an unknown cause. So the zero of these shifts is unsure by about that much, and those from the blank were mostly more negative than the measured ones.", "threshold_shift_of_all_cells_V": {"mean": -0.446, "standard_error": 0.066, "cells": 127, "mean_from_the_stack_with_no_layer": -0.179}, "r2SCAN": {"vacuum_step_hafnia_less_silica_eV": -1.219, "slab_gap_eV": 3.164, "highest_filled_state_shares": {"O": 0.95, "Si": 0.0, "Hf": 0.05, "Mo": 0.0, "La": 0.0}, "lowest_empty_state_shares": {"O": 0.39, "Si": 0.0, "Hf": 0.05, "Mo": 0.54, "La": 0.02}, "threshold_shift_V": -0.198, "largest_force_left_eV_per_angstrom": 0.338, "dopants": {"La": {"effective_coordination_number": 5.92, "oxygen_bond_angstrom": 2.436, "share_of_its_oxygens_on_Si": 0.39, "share_of_its_oxygens_on_Hf": 0.43}, "Mo": {"effective_coordination_number": 3.83, "oxygen_bond_angstrom": 1.772, "share_of_its_oxygens_on_Si": 0.12, "share_of_its_oxygens_on_Hf": 0.31}}, "Si_O_Si_bridges": 44, "oxygens_on_one_Si": 8, "O_O_bonds": 0}, "structure_from_the_learned_potentials": {"cell_angstrom": [10.5, 10.5, 30.0], "elements": "O O O O O O Si O O O O O Si Si O O Si O O Si O O Si Si O O O Si O Si Si O O O O O Si O O O Si O O Si Si Si O Si Si Si Si Si O O Si Si O O O O O Si O O Si O O O O O O O Hf O Hf Hf O Hf Hf Hf O Hf O O O O O O O Hf Hf O Hf Hf O O O O Hf O O O Hf O O O O Hf O O O O O Hf O O O Hf Hf Hf O Hf O O O Hf Hf O O O O O O O O O O Hf Hf O O O Hf O O Mo O O O La O O O O O Mo O O O La La La O Mo O O Mo O O O", "tags": "11011101000011110100001111110101011001101010001011111001111110011000000121112121222212212121211121221121211211122111211112222122112212222121112211111111111111111111111111", "positions_angstrom": [[9.964, 3.66, 12.984], [4.044, 0.385, 10.668], [5.738, 10.232, 6.19], [6.066, 7.249, 13.059], [3.6, 6.485, 13.616], [6.69, 0.946, 10.959], [6.43, 6.566, 7.419], [1.981, 5.194, 10.699], [1.25, 0.537, 7.304], [0.655, 1.933, 5.183], [3.642, 8.702, 6.629], [6.142, 5.999, 8.94], [6.081, 3.208, 12.935], [5.201, 6.923, 9.918], [10.055, 1.305, 8.944], [5.456, 9.829, 12.593], [0.728, 7.141, 7.82], [4.439, 2.732, 9.697], [9.621, 7.134, 5.273], [8.644, 1.46, 8.158], [10.139, 5.967, 7.577], [3.02, 0.403, 5.51], [4.926, 6.114, 12.792], [10.094, 2.164, 12.342], [7.938, 9.13, 12.414], [9.362, 0.964, 13.278], [2.447, 9.944, 13.272], [2.302, 6.413, 14.583], [0.461, 9.756, 5.078], [6.43, 8.581, 12.168], [0.999, 1.764, 8.34], [4.653, 6.051, 11.179], [2.16, 6.698, 7.167], [0.816, 7.258, 9.441], [6.851, 3.482, 11.511], [4.944, 6.432, 6.704], [1.363, 0.512, 5.687], [7.673, 2.449, 9.028], [0.009, 9.209, 12.558], [7.773, 0.113, 7.932], [3.803, 1.329, 9.339], [8.379, 9.39, 5.761], [5.227, 4.571, 13.195], [7.14, 9.61, 6.818], [4.124, 10.233, 6.568], [3.674, 7.267, 7.339], [6.958, 2.695, 14.136], [10.28, 2.947, 6.168], [1.174, 6.556, 10.857], [9.182, 9.792, 13.254], [1.471, 8.664, 12.906], [7.545, 2.306, 10.631], [1.971, 7.74, 11.697], [0.056, 8.493, 7.224], [9.87, 8.713, 5.771], [5.271, 0.664, 11.691], [9.066, 2.173, 11.112], [1.448, 7.828, 14.335], [4.921, 2.03, 12.564], [9.032, 9.549, 14.821], [1.14, 1.956, 12.064], [9.252, 5.818, 6.221], [8.962, 2.128, 6.706], [6.063, 8.143, 10.621], [10.333, 5.211, 13.168], [9.746, 4.379, 5.577], [3.961, 7.389, 8.934], [6.796, 8.162, 7.482], [7.65, 5.815, 6.626], [4.055, 0.388, 8.061], [0.745, 3.134, 7.483], [2.178, 1.765, 9.416], [5.155, 6.663, 23.392], [8.644, 4.203, 21.229], [5.082, 0.487, 19.436], [8.572, 5.571, 19.747], [5.155, 2.779, 24.865], [6.82, 8.298, 20.8], [3.405, 4.075, 24.495], [1.657, 0.372, 19.702], [1.655, 2.78, 24.868], [6.906, 9.326, 24.493], [10.405, 0.296, 23.107], [6.905, 2.825, 22.911], [1.724, 4.124, 20.532], [5.158, 8.031, 24.863], [5.155, 10.472, 24.917], [4.957, 1.44, 17.494], [3.403, 2.824, 22.91], [3.351, 7.967, 17.416], [3.405, 9.326, 24.493], [8.505, 9.4, 20.638], [6.903, 4.075, 24.495], [10.407, 3.097, 20.757], [6.955, 1.413, 19.389], [5.114, 6.902, 21.267], [3.405, 0.297, 23.103], [1.499, 7.803, 17.803], [8.653, 6.662, 23.393], [10.409, 8.076, 22.907], [1.652, 1.677, 21.304], [8.712, 1.689, 21.209], [10.406, 9.323, 24.494], [0.024, 1.622, 19.32], [3.406, 5.548, 23.106], [0.058, 9.625, 19.168], [6.918, 4.322, 19.31], [1.655, 6.661, 23.391], [9.983, 4.258, 19.096], [5.11, 4.205, 21.14], [9.368, 3.185, 15.901], [8.656, 8.03, 24.864], [8.655, 10.472, 24.922], [6.952, 2.932, 20.816], [3.293, 1.605, 19.379], [3.703, 6.837, 19.116], [10.406, 2.823, 22.913], [8.832, 0.456, 19.394], [10.438, 8.172, 20.726], [3.387, 3.062, 20.822], [1.734, 9.465, 21.077], [5.156, 1.412, 23.392], [3.406, 8.075, 22.908], [1.655, 5.221, 24.918], [5.155, 5.221, 24.92], [5.297, 5.55, 19.676], [1.655, 1.412, 23.395], [8.656, 2.781, 24.868], [7.478, 5.085, 16.602], [4.022, 4.099, 18.834], [8.652, 5.221, 24.921], [6.904, 5.548, 23.105], [1.655, 6.98, 21.168], [6.909, 8.076, 22.908], [1.655, 8.03, 24.862], [6.908, 0.3, 23.105], [1.656, 10.471, 24.92], [3.351, 8.184, 20.768], [10.404, 4.075, 24.497], [5.151, 1.664, 21.182], [5.108, 9.45, 20.892], [8.63, 6.948, 21.32], [8.657, 1.413, 23.396], [10.403, 5.548, 23.107], [10.225, 5.84, 16.702], [3.944, 2.974, 17.281], [3.584, 9.436, 15.981], [10.389, 6.162, 11.852], [10.048, 6.907, 19.236], [2.889, 3.322, 11.416], [6.344, 9.381, 18.718], [5.342, 7.44, 16.894], [2.762, 6.361, 16.113], [1.286, 5.269, 13.974], [3.341, 9.532, 18.958], [6.649, 8.625, 17.062], [3.396, 1.616, 15.072], [6.404, 9.786, 15.804], [4.69, 3.938, 16.12], [10.188, 8.703, 16.82], [1.399, 5.399, 18.449], [7.995, 1.212, 15.528], [8.097, 7.686, 16.845], [8.987, 4.9, 15.853], [8.595, 10.471, 17.466], [6.888, 6.859, 19.37], [2.635, 0.093, 15.018], [2.206, 3.104, 17.114], [9.116, 5.712, 14.153], [1.104, 0.177, 15.84]]}, "structure_after_r2SCAN": {"cell_angstrom": [10.5, 10.5, 30.0], "elements": "O O O O O O Si O O O O O Si Si O O Si O O Si O O Si Si O O O Si O Si Si O O O O O Si O O O Si O O Si Si Si O Si Si Si Si Si O O Si Si O O O O O Si O O Si O O O O O O O Hf O Hf Hf O Hf Hf Hf O Hf O O O O O O O Hf Hf O Hf Hf O O O O Hf O O O Hf O O O O Hf O O O O O Hf O O O Hf Hf Hf O Hf O O O Hf Hf O O O O O O O O O O Hf Hf O O O Hf O O Mo O O O La O O O O O Mo O O O La La La O Mo O O Mo O O O", "tags": "11011101000011110100001111110101011001101010001011111001111110011000000121112121222212212121211121221121211211122111211112222122112212222121112211111111111111111111111111", "positions_angstrom": [[10.13, 3.68, 13.181], [4.2, 0.582, 10.645], [5.738, 10.232, 6.19], [6.048, 7.395, 13.032], [3.591, 6.629, 13.659], [6.886, 1.178, 10.999], [6.43, 6.566, 7.419], [2.108, 5.26, 10.628], [1.25, 0.537, 7.304], [0.655, 1.933, 5.183], [3.642, 8.702, 6.629], [6.142, 5.999, 8.94], [6.168, 3.44, 12.846], [5.201, 6.941, 9.907], [10.05, 1.304, 8.967], [5.555, 9.973, 12.506], [0.728, 7.141, 7.82], [4.458, 2.851, 9.526], [9.621, 7.134, 5.273], [8.644, 1.46, 8.158], [10.139, 5.967, 7.577], [3.02, 0.403, 5.51], [4.905, 6.256, 12.815], [10.142, 2.378, 12.171], [7.963, 9.156, 12.195], [9.335, 1.075, 12.857], [2.337, 10.164, 13.045], [2.284, 6.714, 14.62], [0.461, 9.756, 5.078], [6.431, 8.666, 12.072], [0.999, 1.764, 8.34], [4.646, 6.133, 11.203], [2.16, 6.698, 7.167], [0.8, 7.264, 9.436], [6.793, 3.75, 11.358], [4.944, 6.432, 6.704], [1.363, 0.512, 5.687], [7.683, 2.525, 8.942], [-0.017, 9.271, 12.329], [7.773, 0.113, 7.932], [3.845, 1.416, 9.273], [8.379, 9.39, 5.761], [5.241, 4.722, 13.214], [7.14, 9.61, 6.818], [4.124, 10.233, 6.568], [3.674, 7.267, 7.339], [7.195, 3.046, 13.967], [10.28, 2.947, 6.168], [1.253, 6.579, 10.833], [9.163, 9.905, 12.999], [1.454, 8.81, 12.742], [7.6, 2.594, 10.548], [2.027, 7.813, 11.623], [0.056, 8.493, 7.224], [9.87, 8.713, 5.771], [5.438, 0.844, 11.659], [9.139, 2.766, 10.985], [1.42, 8.068, 14.204], [5.084, 2.19, 12.547], [9.012, 9.774, 14.578], [1.166, 2.116, 11.869], [9.252, 5.818, 6.221], [8.962, 2.128, 6.706], [6.038, 8.199, 10.55], [10.423, 5.277, 13.253], [9.746, 4.379, 5.577], [3.961, 7.389, 8.934], [6.796, 8.162, 7.482], [7.65, 5.815, 6.626], [4.055, 0.388, 8.061], [0.745, 3.134, 7.483], [2.213, 1.781, 9.376], [4.866, 7.279, 23.303], [8.352, 4.828, 21.122], [4.849, 1.098, 19.413], [8.284, 6.209, 19.64], [4.866, 3.395, 24.776], [6.573, 8.924, 20.701], [3.116, 4.691, 24.406], [1.374, 1.01, 19.609], [1.366, 3.396, 24.779], [6.617, 9.942, 24.404], [10.116, 0.912, 23.018], [6.616, 3.441, 22.822], [1.433, 4.753, 20.537], [4.868, 8.647, 24.774], [4.866, 11.087, 24.828], [4.668, 1.893, 17.451], [3.114, 3.44, 22.822], [3.159, 8.698, 17.284], [3.116, 9.942, 24.404], [8.287, 10.042, 20.666], [6.614, 4.691, 24.406], [10.112, 3.716, 20.663], [6.69, 2.132, 19.302], [4.832, 7.516, 21.181], [3.116, 0.913, 23.014], [1.314, 8.46, 17.818], [8.364, 7.277, 23.304], [10.12, 8.692, 22.818], [1.344, 2.291, 21.208], [8.425, 2.3, 21.127], [10.116, 9.939, 24.405], [-0.309, 2.24, 19.228], [3.117, 6.164, 23.017], [-0.229, 10.265, 19.086], [6.628, 4.97, 19.208], [1.366, 7.277, 23.302], [9.759, 4.946, 19.04], [4.83, 4.827, 21.042], [9.25, 3.774, 16.191], [8.366, 8.646, 24.775], [8.366, 11.088, 24.833], [6.667, 3.591, 20.732], [3.04, 2.251, 19.332], [3.499, 7.523, 18.992], [10.117, 3.439, 22.824], [8.497, 1.049, 19.344], [10.154, 8.832, 20.632], [3.102, 3.7, 20.758], [1.462, 10.094, 20.975], [4.867, 2.028, 23.304], [3.117, 8.69, 22.82], [1.366, 5.837, 24.829], [4.866, 5.837, 24.831], [5.008, 6.188, 19.584], [1.366, 2.027, 23.306], [8.367, 3.397, 24.779], [7.331, 5.788, 16.464], [3.63, 4.757, 18.758], [8.362, 5.837, 24.832], [6.615, 6.163, 23.016], [1.376, 7.592, 20.999], [6.62, 8.692, 22.819], [1.366, 8.646, 24.773], [6.618, 0.915, 23.016], [1.367, 11.087, 24.832], [3.096, 8.825, 20.662], [10.115, 4.691, 24.408], [4.881, 2.285, 21.122], [4.845, 10.052, 20.828], [8.357, 7.558, 21.22], [8.368, 2.029, 23.307], [10.114, 6.164, 23.018], [10.084, 6.533, 16.623], [3.682, 3.436, 17.322], [2.956, 10.252, 15.909], [10.531, 6.109, 11.867], [9.713, 7.612, 19.101], [3.022, 3.406, 11.347], [6.348, 10.17, 18.786], [5.157, 8.713, 16.862], [2.7, 6.934, 16.16], [1.277, 5.484, 14.179], [3.117, 10.193, 18.898], [6.65, 9.707, 16.936], [2.96, 2.196, 14.324], [6.465, 10.755, 15.56], [4.368, 4.325, 16.059], [9.997, 9.141, 16.742], [1.196, 6.178, 18.555], [8.481, 1.688, 15.221], [7.789, 8.416, 16.674], [8.882, 5.452, 15.872], [8.359, 10.97, 17.342], [6.598, 7.496, 19.286], [2.194, 0.71, 14.598], [2.009, 3.219, 16.939], [9.108, 5.853, 14.056], [0.55, 0.932, 15.194]]}, "run_times": ["melt and quench of 2 cells with the learned potential PET-MAD, 64 runs (170 atoms): 2,538 to 6,444 s each on 4 vCPUs (AMD EPYC, Intel Xeon).", "r²SCAN relaxation, 128 runs (170 atoms): 143 to 1,009 s each on 16 vCPUs (AMD EPYC, Intel Xeon).", "HSE06 single point, 4 runs (170 atoms): 505 to 1,265 s each on 16 vCPUs (AMD EPYC, Intel Xeon)."]}